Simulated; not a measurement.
{"series": "Capture at the levels of Al_Zr–Si_Hf in Hf₀.₅Zr₀.₅O₂ in hafnia's polar orthorhombic form, with Hf and Zr in alternate (001) planes", "what_changes": "the charge", "about": "These values are gathered from the members' own records, and the series may have further members that aren't given here. A pair of members is compared in the methods that have both. The methods disagree on it if two put it in opposite orders, each by more than any stated margin, and it's otherwise too close to tell if one is within that margin. Signs are counted likewise. A percentage is null where the mean size is within the margin. Agreement between methods doesn't show that they're right.", "quantities": [{"quantity": "the level above the valence band, in eV", "methods_and_checks": ["DFT, in supercells of 120 to 224 sites, with the screened hybrid HSE06, r²SCAN with 1/ε∞ of exact exchange (DD-r²SCAN), the middle-range hybrid HISS and plain r²SCAN. Each has its own band edges and its own curves, along the line between the two charges' minima. A small v is a vacancy. HSE06's levels passed their lab check, missing 55 measured ones, mostly in Si, Ge and GaN, by 0.13 eV on average (10% of the gap), while HISS's and r²SCAN's failed it. HSE06's differences within a host missed by 0.14 eV, nearly their own mean size, its only three in oxides were about 0.4 eV too shallow, and no gate oxide or silicon nitride was checked."], "members": [{"member": "(+2/+1)", "note": "Its own record has further notes. The search for starts, in HSE06 or r²SCAN, met a state well under its own lowest Al_Zr–Si_Hf(+2), at this charge or another, in which the host had rearranged further or another defect had formed. That state wasn't taken as a start. The search for starts, in HSE06 or r²SCAN, met a state well under its own lowest Al_Zr–Si_Hf(+1), at this charge or another, in which the host had rearranged further or another defect had formed. That state wasn't taken as a start.", "HSE06": 0.79, "DD-r²SCAN": 1.23, "HISS": 1.36, "r²SCAN": 0.09}, {"member": "(+1/0)", "note": "Its own record has further notes. The search for starts, in HSE06 or r²SCAN, met a state well under its own lowest Al_Zr–Si_Hf(+1), at this charge or another, in which the host had rearranged further or another defect had formed. That state wasn't taken as a start. The search for starts, in HSE06 or r²SCAN, met a state well under its own lowest Al_Zr–Si_Hf(0), at this charge or another, in which the host had rearranged further or another defect had formed. That state wasn't taken as a start.", "HSE06": 1.03, "DD-r²SCAN": 1.39, "HISS": 1.5, "r²SCAN": 0.39}, {"member": "(0/-1)", "note": "Its own record has further notes. The search for starts, in HSE06 or r²SCAN, met a state well under its own lowest Al_Zr–Si_Hf(0), at this charge or another, in which the host had rearranged further or another defect had formed. That state wasn't taken as a start.", "HSE06": 1.13, "DD-r²SCAN": 1.52, "HISS": 1.64, "r²SCAN": 0.44}, {"member": "(-2/-3)", "note": "Its own record has further notes. It's outside the gap in r²SCAN.", "HSE06": 5.28, "DD-r²SCAN": 5.88, "HISS": 6.12, "r²SCAN": 4.59}], "agreement": {"margin": 0.03, "all methods": {"on_each_member's_sign": {"agree": 4, "disagree": 0}, "on_each_pair's_order": {"agree": 6, "disagree": 0}}, "DD-r²SCAN against HSE06": {"on_each_member's_sign": {"agree": 4, "disagree": 0}, "on_each_pair's_order": {"agree": 6, "disagree": 0}, "mean_difference": 0.447, "mean_absolute_difference_as_percent_of_the_mean_size": 21.7, "mean_absolute_difference_in_changes_between_members_as_percent_of_their_mean_size": 5.7}, "HISS against HSE06": {"on_each_member's_sign": {"agree": 4, "disagree": 0}, "on_each_pair's_order": {"agree": 6, "disagree": 0}, "mean_difference": 0.597, "mean_absolute_difference_as_percent_of_the_mean_size": 29.0, "mean_absolute_difference_in_changes_between_members_as_percent_of_their_mean_size": 8.6}, "r²SCAN against HSE06": {"on_each_member's_sign": {"agree": 4, "disagree": 0}, "on_each_pair's_order": {"agree": 6, "disagree": 0}, "mean_difference": -0.68, "mean_absolute_difference_as_percent_of_the_mean_size": 33.0, "mean_absolute_difference_in_changes_between_members_as_percent_of_their_mean_size": 1.3}}}, {"quantity": "the mean of the two charges' relaxation energies, in eV", "methods_and_checks": ["DFT, in supercells of 120 to 224 sites, with the screened hybrid HSE06, r²SCAN with 1/ε∞ of exact exchange (DD-r²SCAN), the middle-range hybrid HISS and plain r²SCAN. Each has its own band edges and its own curves, along the line between the two charges' minima. A small v is a vacancy. These missed their lab check: 20 in HSE06, mostly in GaN, were too large by 0.17 eV on average (53% of their mean), as an offset and not a factor, though changes within a host were good to 28%."], "members": [{"member": "(+2/+1)", "note": "Its own record has further notes. HSE06's, DD-r²SCAN's and r²SCAN's rest on an extended curve.", "HSE06": 1.42, "DD-r²SCAN": 1.52, "HISS": 1.64, "r²SCAN": 1.03}, {"member": "(+1/0)", "note": "Its own record has further notes. HSE06's, DD-r²SCAN's, HISS's and r²SCAN's rest on an extended curve.", "HSE06": 1.58, "HISS": 1.79}, {"member": "(0/-1)", "note": "Its own record has further notes. HSE06's and r²SCAN's rest on an extended curve.", "HSE06": 1.67, "DD-r²SCAN": 1.62, "HISS": 1.86, "r²SCAN": 1.38}, {"member": "(-2/-3)", "note": "Its own record has further notes.", "HSE06": 1.14, "DD-r²SCAN": 1.17, "HISS": 1.3, "r²SCAN": 0.89}]}, {"quantity": "the classical barrier to capturing an electron, in eV, where the level is in the gap and the curves give one under 2.5", "methods_and_checks": ["DFT, in supercells of 120 to 224 sites, with the screened hybrid HSE06, r²SCAN with 1/ε∞ of exact exchange (DD-r²SCAN), the middle-range hybrid HISS and plain r²SCAN. Each has its own band edges and its own curves, along the line between the two charges' minima. A small v is a vacancy. These missed their lab check: half of 16 in HSE06 were 0.12 to 2.3 eV where the measured activation energy is under 0.09, so a high one doesn't show that the real capture is slow."], "members": [{"member": "(+2/+1)", "note": "Its own record has further notes. HSE06's rests on an extended curve."}, {"member": "(+1/0)", "note": "Its own record has further notes. HSE06's, DD-r²SCAN's and HISS's rest on an extended curve."}, {"member": "(0/-1)", "note": "Its own record has further notes."}, {"member": "(-2/-3)", "note": "Its own record has further notes."}]}, {"quantity": "the classical barrier to capturing a hole, in eV, where the level is in the gap and the curves give one under 2.5", "methods_and_checks": ["DFT, in supercells of 120 to 224 sites, with the screened hybrid HSE06, r²SCAN with 1/ε∞ of exact exchange (DD-r²SCAN), the middle-range hybrid HISS and plain r²SCAN. Each has its own band edges and its own curves, along the line between the two charges' minima. A small v is a vacancy. These missed their lab check: half of 16 in HSE06 were 0.12 to 2.3 eV where the measured activation energy is under 0.09, so a high one doesn't show that the real capture is slow."], "members": [{"member": "(+2/+1)", "note": "Its own record has further notes. HSE06's, DD-r²SCAN's and r²SCAN's rest on an extended curve.", "HSE06": 0.07, "DD-r²SCAN": 0.01, "HISS": 0.02}, {"member": "(+1/0)", "note": "Its own record has further notes. HSE06's, DD-r²SCAN's, HISS's and r²SCAN's rest on an extended curve.", "HSE06": 0.05, "DD-r²SCAN": 0.01, "HISS": 0.02}, {"member": "(0/-1)", "note": "Its own record has further notes. HSE06's, DD-r²SCAN's, HISS's and r²SCAN's rest on an extended curve.", "HSE06": 0.04, "DD-r²SCAN": 0.01, "HISS": 0.01}, {"member": "(-2/-3)", "note": "Its own record has further notes. HSE06's is over 2.5."}]}]}